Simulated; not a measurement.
{"formula": "V12Ga3Sn", "space_group": "Pmmm", "property": "magnetic ground state among collinear orders", "method": {"name": "r²SCAN", "program": "dft", "known_error": "On metals of V to Ni other than oxides and halides in our tests, it told rightly whether a magnet has a net moment or is an antiferromagnet in 82 of 96, made strong magnets' net moments 14% too large on average, and gave moments to 13 of 22 that have no magnetic order. Its competing phases and elements may have used any of our builds. Put on one zero, their energies agreed within 0.13 meV per atom in nine of ten, but about one magnetic run in fifty ended in another state."}, "notes": ["The moments are spins alone, and a site's is that within a sphere whose radius is about 0.4 of its atom's shortest bond.", "A label such as V1 counts that element's sites, in the structure's order.", "The values with spin–orbit coupling rest on a further run, with no atom moved and the spins started along c. All the others leave it out.", "Plain r²SCAN's moments in the antiferromagnetic metals that we tested were about right where the measured ones are large, but 1 to 2 μB too high where those are about 2 μB or less. Plain r²SCAN also gives moments, small or large, to many metals that have no magnetic order."], "caution": "Some of these results are doubtful; see the notes after them.", "structure": {"cell": {"a": 4.826, "b": 4.859, "c": 9.668}, "sites": [["V", "2i", 0.2536, 0, 0], ["V", "2j", 0.2415, 0, 0.5], ["V", "2r", 0, 0.5, 0.1215], ["V", "2r", 0, 0.5, 0.3645], ["V", "4v", 0.5, 0.2474, 0.2427], ["Ga", "1f", 0.5, 0.5, 0], ["Ga", "2q", 0, 0, 0.2493], ["Sn", "1h", 0.5, 0.5, 0.5]], "relaxed_in": "r²SCAN", "starting_structure": "a calculated one from the Alexandria database"}, "values": {"magnetic_order": "antiferromagnetic", "kind_of_order_is_decided_in_this_method": true, "net_moment_μB_per_formula_unit": 0.0, "site_moments_μB": {"V1": [1.12, -1.12], "V2": [1.09, -1.09], "V3": [0.86, -0.86, 0.6, -0.6], "V4": [1.07, -1.07, 1.02, -1.02], "V5": [0.84, -0.84, 0.54, -0.54]}, "with_spin_orbit": {"sizes_of_spin_moments_μB": {"V": {"from": 0.54, "to": 1.12}}}, "without_it_on_the_same_k_points": {"sizes_of_spin_moments_μB": {"V": {"from": 0.54, "to": 1.12}}}, "list_of_orders": [{"order": "spins opposed in none of the V2–V2 pairs at 2.27 Å, none of the V3–V3 pairs at 2.31 Å, all of the V3–V4 pairs at 2.33 Å, all of the V5–V5 pairs at 2.34 Å and none of the V1–V4 pairs at 4.41 Å (0.3 to 1.0 μB on V)", "energy_meV_per_magnetic_atom": -9.5}, {"order": "the ground state's order (spins opposed in all of the V2–V2 pairs at 2.27 Å, all of the V3–V3 pairs at 2.31 Å, half of the V3–V4 pairs at 2.33 Å, all of the V5–V5 pairs at 2.34 Å and half of the V1–V4 pairs at 4.41 Å)", "energy_meV_per_magnetic_atom": -6.7}, {"order": "spins opposed in none of the V2–V2 pairs at 2.27 Å, all of the V3–V4 pairs at 2.33 Å, all of the V5–V5 pairs at 2.34 Å and half of the V1–V4 pairs at 4.41 Å (0.2 to 1.0 μB on only 11/12 of the V)", "energy_meV_per_magnetic_atom": -5.7}, {"order": "parallel spins (0.2 to 0.6 μB on only 5/6 of the V)", "energy_meV_per_magnetic_atom": 0}]}, "ground_state": {"method": "r²SCAN", "program": "dft", "energy_above_hull_meV_per_atom": 44}, "notes_on_the_results": {"notes": ["By their coarse meshes of k-points, the list's energies can be several meV off.", "Spins are opposed in all of the V2–V2 pairs at 2.33 Å and in all of the V3–V3 pairs at 2.35 Å.", "This is the lowest state found from 54 collinear starts. The list's distances and energies, per V, are from rougher runs with fewer k-points, on the structure relaxed from parallel spins. With the two compared states relaxed and with the full k-points, this state lies 13.6 meV per V below parallel spins. The order that is lowest in the list ends 0.1 meV per V above this one. The list leaves out further states, from −3.2 up.", "In its magnetic order, a distortion strains the crystal by up to 0.8% and shifts atoms by up to 0.05 Å, which is averaged out in the structure that is given."]}}